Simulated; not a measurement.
{"formula": "Ba2CdTeO6", "space_group": "R-3", "property": "spin–orbit splittings at the band edges", "method": {"name": "r²SCAN with spin–orbit coupling", "program": "dft", "known_error": "In our tests on 11 semiconductors with no atom heavier than tellurium, r²SCAN's split-off energies were typically 5% under the measured ones (in Carrier and Wei, arXiv:cond-mat/0403409), while its gaps are usually too narrow, and its spin splittings have had only one test against measurement (Sakano et al., arXiv:1205.3005)."}, "notes": ["The bands, and so the gap, were made self-consistent with spin–orbit coupling, with no atom moved.", "The crystal has an inversion, which with time reversal keeps every level twofold, so no band's spins are split.", "The remaining notes are on the crystal's structure and ground state.", "The gap of an oxide of Zn, Cd, In or tetravalent Sn in r²SCAN is often half the real one."], "structure": {"cell": {"a": 5.926, "c": 14.474}, "sites": [["Ba", "6c", 0, 0, 0.25], ["Cd", "3a", 0, 0, 0], ["Te", "3b", 0, 0, 0.5], ["O", "18f", 0.0267, 0.493, 0.2437]], "relaxed_in": "r²SCAN", "starting_structure": "a calculated one, made by putting other elements into a structure from the Materials Project or the Crystallography Open Database and relaxing it with the learned potential PET-OMat"}, "values": {"r²SCAN_gap_without_the_coupling_eV": 1.93, "r²SCAN_gap_with_the_coupling_eV": 1.93, "valence_top_at": "Γ", "conduction_bottom_at": "Γ", "valence_spin_splitting_meV": 0, "valence_spin_splitting_coefficient_α_eV_Å": 0, "conduction_spin_splitting_meV": 0, "conduction_spin_splitting_coefficient_α_eV_Å": 0}, "measured": ["Measured on Ba2CdTeO6 (I4/m): band gap 3.3 eV (powder, diffuse reflectance)."], "ground_state": {"method": "r²SCAN", "program": "dft", "energy_above_hull_meV_per_atom": 0, "magnetic_order": "none"}, "notes_on_the_results": {"notes": ["Without the coupling, the valence edge at Γ has three levels within 81 meV. With it, the second pair of levels there lies 9.4 meV lower than the first, and the third 87 meV lower. The closest fit to one threefold level has a split-off energy of 15 meV. That doesn't count as a value, since unrelated levels can fit so small an energy by chance.", "Without the coupling, the conduction edge isn't a threefold level that lies clear of the other bands, so it gets no split-off energy."]}, "run_times": {"this_property": ["r²SCAN+SOC single point with band energies (10 atoms, 4×4×4 k-mesh, with a search for the band edges over many further k-points): 7 s on 16 vCPUs (Intel Xeon)."]}}